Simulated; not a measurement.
{"formula": "Ba3InGaSi2", "space_group": "Imm2", "property": "band gap", "method": {"name": "HSE06, without phonons or spin–orbit coupling", "program": "dft", "known_error": "In our tests HSE06 closed several narrow gaps, of up to 0.3 eV, and an optical one of 0.75 eV. A zero can also be false where the real crystal has a lower symmetry."}, "structure": {"cell": {"a": 4.372, "b": 5.124, "c": 20.206}, "sites": [["Ba", "2a", 0, 0, 0], ["Ba", "2a", 0, 0, 0.3689], ["Ba", "2b", 0, 0.5, 0.6789], ["In", "2b", 0, 0.5, 0.2461], ["Ga", "2b", 0, 0.5, 0.1147], ["Si", "2a", 0, 0, 0.5491], ["Si", "2a", 0, 0, 0.8217]], "relaxed_in": "r²SCAN", "starting_structure": "a calculated one from the Open Quantum Materials Database"}, "values": {"band_gap_eV": 0.0, "band_gap_with_spin_orbit_eV": null}, "ground_state": {"method": "r²SCAN", "program": "dft", "energy_above_hull_meV_per_atom": 38, "band_gap_eV": 0.0, "magnetic_order": "none"}, "notes_on_the_results": {"notes": ["HSE06 with spin–orbit coupling wasn't run, since so plain a metal would have no gap with it either."]}, "run_times": {"this_property": ["HSE06 single point with band energies (7 atoms, 64 k-points, bands at 7 k-points): 28 s on 16 vCPUs (AMD EPYC)."]}}